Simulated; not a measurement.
{"material": "amorphous Ti₀.₈Sc₀.₂O₁.₉ on InAs", "family": "amorphous insulators on silicon, germanium and other cubic channels", "design": {"channel": "InAs", "host": "Ti", "guest": "Sc", "share": 0.2, "nitrogen": 0}, "what": "one cell of amorphous Ti₀.₈Sc₀.₂O₁.₉", "formula": "Sc8Ti32O76", "method": "Quenched from the melt with the learned potential PET-MAD, which also gave the vibrations, and relaxed with its cell in r²SCAN (our DFT code). The gap with vibrations is from one snapshot, so its difference from the gap at rest is noisy. A gap is at Γ. It passes over one filled level for every 20 anions, and up to as many empty ones that are spread over fewer than ten atoms. The number of empty levels that are passed over is 0 in r²SCAN, 0 in HSE06, and in dielectric-dependent PBE0 0 at rest and 4 in the snapshot. So those four gaps may not all end on the same level. With no empty level passed over in each, and the same filled ones, the gaps would be 3.36, 4.55, 4.99 and 4.75 eV. Our DFT code is version 0.2.0, and VASP is version 6.6.1, in our patched build r10. PET-MAD gives forces in two ways, as the gradient of its energy and by a quicker direct prediction, which needn't agree with it. This cell was quenched with the gradient, and the glasses in the method's own check against measurements with the direct forces. The optical permittivity is from r²SCAN in VASP.", "check_against_measurements": {"summary": "This method failed its check, against internal photoemission from one group on 12 channels and photoemission from seven groups on silicon. Between channels, a change in the insulator's conduction edge over the channel's valence edge was 0.68 eV off (root mean square), where 0.5 was allowed and predicting no change gives 0.70. A change of insulator was 0.69 eV off for electrons, against 0.64, and 0.87 for holes, against 0.92. Without silica, both were about twice as far off as predicting no change. Against internal photoemission, the conduction edges of insulators other than silica lay 0.5 eV too low on silicon, on average, and 0.5 eV too high on germanium. Barriers for holes were 0.7 eV too high on average, and Al₂O₃'s and HfO₂'s on silicon 0.9 to 2.3 eV too high. Nine of the alloy channels weren't compared, SiGe among them. The channel's gap, which the barrier for electrons subtracts, is unchecked, as are the density, the permittivity and the bonds.", "properties": {}}, "caveats": ["By our own rule, a cell is partly crystallised if its cations' strongest Bragg peak is over half a perfect crystal's. Glassy ones have 0.15 to 0.4 of it, and some lie between.", "The hybrid's gaps of these glasses can miss those of real films by about 2 eV either way. Silica's is 9.9 eV against a measured 8.9 (Afanas'ev and Stesmans, 2000)."], "quench_ps": 14.1, "partly_crystallised": false, "density_g_cm3": 3.412, "optical_permittivity_zz": 4.633, "gap_ev": {"r2scan": 3.357, "hse06": 4.553, "dielectric_dependent_pbe0": 4.992, "dielectric_dependent_pbe0_with_vibrations": 4.964}, "cations": {"Sc": {"anions_around": 5.625, "median_bond_angstrom": 2.099}, "Ti": {"anions_around": 5.312, "median_bond_angstrom": 1.902}}, "largest_force_left_ev_angstrom": 0.047, "structure_from_learned_potential": {"lattice_angstrom": [[11.491, 0.0, 0.0], [0.0, 11.491, 0.0], [0.0, 0.0, 11.491]], "sites_fractional": [["O", 0.601, 0.8816, 0.7958], ["Sc", 0.756, 0.1837, 0.7579], ["O", 0.8284, 0.091, 0.1692], ["O", 0.8764, 0.5228, 0.7187], ["Ti", 0.3311, 0.9151, 0.5155], ["O", 0.2112, 0.0196, 0.2724], ["Ti", 0.7208, 0.7249, 0.2422], ["O", 0.2983, 0.7959, 0.6244], ["Ti", 0.7327, 0.5963, 0.7066], ["O", 0.0256, 0.3709, 0.6962], ["O", 0.4802, 0.2064, 0.5287], ["Ti", 0.944, 0.8099, 0.7927], ["O", 0.3496, 0.4102, 0.4485], ["Ti", 0.7517, 0.6439, 0.9636], ["O", 0.268, 0.5598, 0.7377], ["O", 0.6104, 0.2544, 0.2323], ["Ti", 0.7335, 0.0124, 0.2545], ["Ti", 0.2795, 0.4601, 0.5903], ["O", 0.4348, 0.3889, 0.1406], ["Ti", 0.1347, 0.414, 0.1262], ["O", 0.3489, 0.6458, 0.9241], ["O", 0.41, 0.8725, 0.1504], ["O", 0.8805, 0.5347, 0.9665], ["O", 0.8983, 0.4481, 0.4823], ["O", 0.5676, 0.7355, 0.2583], ["Ti", 0.1254, 0.8653, 0.2833], ["O", 0.9487, 0.6795, 0.5628], ["O", 0.399, 0.2123, 0.3336], ["Ti", 0.2627, 0.6724, 0.0632], ["O", 0.0201, 0.7692, 0.3753], ["O", 0.2938, 0.0753, 0.5192], ["Ti", 0.5202, 0.102, 0.6441], ["O", 0.794, 0.6385, 0.1305], ["O", 0.9941, 0.4467, 0.1846], ["O", 0.0509, 0.1075, 0.5735], ["O", 0.6495, 0.5678, 0.8477], ["O", 0.034, 0.0959, 0.0154], ["Ti", 0.016, 0.2115, 0.6996], ["Ti", 0.2719, 0.1621, 0.2363], ["O", 0.9176, 0.2108, 0.8355], ["O", 0.4615, 0.4197, 0.8975], ["Ti", 0.8765, 0.7618, 0.4442], ["Ti", 0.1499, 0.197, 0.9507], ["O", 0.8536, 0.3231, 0.0373], ["Sc", 0.7367, 0.4702, 0.4198], ["Sc", 0.8723, 0.0737, 0.4975], ["Ti", 0.6259, 0.4018, 0.9154], ["O", 0.878, 0.925, 0.7179], ["O", 0.0858, 0.7639, 0.7253], ["O", 0.5918, 0.2554, 0.709], ["O", 0.4771, 0.6778, 0.7321], ["Sc", 0.7234, 0.8888, 0.6547], ["O", 0.7576, 0.4307, 0.2488], ["O", 0.322, 0.2117, 0.9263], ["Ti", 0.4079, 0.7514, 0.2704], ["Sc", 0.8696, 0.1504, 0.0129], ["O", 0.8216, 0.7092, 0.8248], ["O", 0.6622, 0.4829, 0.0502], ["O", 0.2271, 0.0186, 0.9738], ["O", 0.773, 0.6507, 0.3778], ["Sc", 0.2401, 0.7413, 0.8086], ["Ti", 0.4639, 0.8324, 0.7243], ["O", 0.5458, 0.4885, 0.3117], ["Ti", 0.3617, 0.042, 0.8945], ["Ti", 0.0899, 0.9314, 0.0147], ["O", 0.2236, 0.7653, 0.2188], ["O", 0.7465, 0.058, 0.9078], ["O", 0.134, 0.1632, 0.7973], ["O", 0.6942, 0.789, 0.9925], ["O", 0.4976, 0.0079, 0.9695], ["O", 0.1409, 0.5516, 0.5496], ["O", 0.3543, 0.8823, 0.8273], ["O", 0.1789, 0.7893, 0.9727], ["Ti", 0.5626, 0.3606, 0.5962], ["Ti", 0.4306, 0.2832, 0.0233], ["O", 0.4382, 0.4486, 0.6575], ["O", 0.196, 0.2503, 0.1277], ["O", 0.1687, 0.8961, 0.4629], ["O", 0.6471, 0.9667, 0.1142], ["O", 0.6747, 0.0593, 0.649], ["Ti", 0.3704, 0.5024, 0.2972], ["O", 0.0848, 0.3438, 0.9628], ["Ti", 0.4896, 0.0013, 0.1479], ["Sc", 0.924, 0.3949, 0.8651], ["O", 0.8613, 0.1973, 0.6231], ["Ti", 0.8524, 0.4595, 0.1181], ["O", 0.6674, 0.4851, 0.6008], ["Ti", 0.5976, 0.4086, 0.1906], ["O", 0.97, 0.8832, 0.9265], ["O", 0.3562, 0.6338, 0.379], ["O", 0.7477, 0.3538, 0.8299], ["O", 0.391, 0.8647, 0.386], ["Ti", 0.1268, 0.0658, 0.4407], ["O", 0.0395, 0.8943, 0.1572], ["O", 0.5566, 0.0371, 0.2945], ["Ti", 0.6506, 0.9394, 0.9489], ["O", 0.381, 0.6198, 0.164], ["O", 0.9923, 0.0336, 0.3727], ["O", 0.8248, 0.8998, 0.5045], ["O", 0.7312, 0.1093, 0.3921], ["Ti", 0.314, 0.2399, 0.4752], ["O", 0.793, 0.86, 0.2813], ["O", 0.4862, 0.9363, 0.596], ["Sc", 0.1224, 0.7327, 0.5468], ["O", 0.2409, 0.3132, 0.6076], ["O", 0.184, 0.2147, 0.3801], ["Ti", 0.4109, 0.5482, 0.8041], ["O", 0.4142, 0.0959, 0.7538], ["O", 0.7098, 0.7194, 0.6168], ["O", 0.1703, 0.552, 0.0502], ["Ti", 0.9811, 0.5018, 0.5953], ["O", 0.3994, 0.1387, 0.1269], ["O", 0.2291, 0.4476, 0.2488], ["Ti", 0.5771, 0.1893, 0.3657], ["O", 0.5824, 0.2638, 0.9941], ["O", 0.6402, 0.3232, 0.4544]]}, "structure_after_r2scan": {"lattice_angstrom": [[11.551, 0.11, 0.308], [0.11, 11.123, 0.038], [0.308, 0.038, 11.778]], "sites_fractional": [["O", 0.5934, 0.8958, 0.7851], ["Sc", 0.7661, 0.1783, 0.7476], ["O", 0.8204, 0.093, 0.1618], ["O", 0.8911, 0.5269, 0.7189], ["Ti", 0.3398, 0.909, 0.5063], ["O", 0.211, 0.0292, 0.2814], ["Ti", 0.7232, 0.7098, 0.2509], ["O", 0.3033, 0.795, 0.6235], ["Ti", 0.7421, 0.5849, 0.706], ["O", 0.0355, 0.3623, 0.697], ["O", 0.487, 0.2063, 0.5237], ["Ti", 0.9494, 0.8053, 0.8062], ["O", 0.3347, 0.416, 0.4633], ["Ti", 0.7343, 0.6499, 0.9593], ["O", 0.2829, 0.5551, 0.7581], ["O", 0.609, 0.2685, 0.2252], ["Ti", 0.7151, 0.0155, 0.2401], ["Ti", 0.292, 0.4531, 0.6165], ["O", 0.4364, 0.389, 0.1184], ["Ti", 0.1229, 0.4141, 0.1322], ["O", 0.3646, 0.6467, 0.9325], ["O", 0.4152, 0.8618, 0.1462], ["O", 0.8717, 0.5412, 0.9555], ["O", 0.923, 0.4407, 0.4821], ["O", 0.569, 0.7109, 0.2599], ["Ti", 0.122, 0.8683, 0.2855], ["O", 0.9747, 0.6762, 0.5599], ["O", 0.3945, 0.2274, 0.3358], ["Ti", 0.2687, 0.6714, 0.0701], ["O", 0.0027, 0.7775, 0.3546], ["O", 0.3033, 0.0693, 0.5094], ["Ti", 0.5359, 0.0975, 0.6347], ["O", 0.789, 0.6565, 0.1149], ["O", 0.9746, 0.454, 0.1757], ["O", 0.0894, 0.0897, 0.6002], ["O", 0.644, 0.568, 0.841], ["O", 0.0216, 0.098, 0.0116], ["Ti", 0.0295, 0.1966, 0.7068], ["Ti", 0.26, 0.1786, 0.2477], ["O", 0.9173, 0.2035, 0.8335], ["O", 0.4768, 0.4106, 0.8883], ["Ti", 0.885, 0.7507, 0.4549], ["Ti", 0.1436, 0.1996, 0.96], ["O", 0.8357, 0.3273, 0.0281], ["Sc", 0.7674, 0.4617, 0.4182], ["Sc", 0.8394, 0.073, 0.4933], ["Ti", 0.6365, 0.3969, 0.9163], ["O", 0.8996, 0.9227, 0.7219], ["O", 0.0936, 0.7509, 0.7417], ["O", 0.6076, 0.2489, 0.6913], ["O", 0.4818, 0.6863, 0.7286], ["Sc", 0.7453, 0.8732, 0.6737], ["O", 0.737, 0.465, 0.2433], ["O", 0.3187, 0.2176, 0.9293], ["Ti", 0.4113, 0.7476, 0.2656], ["Sc", 0.8547, 0.1467, 0.0036], ["O", 0.808, 0.7231, 0.8178], ["O", 0.6552, 0.496, 0.0441], ["O", 0.2229, 0.0195, 0.9824], ["O", 0.7841, 0.6443, 0.3842], ["Sc", 0.2432, 0.7353, 0.8241], ["Ti", 0.4593, 0.8436, 0.7178], ["O", 0.5033, 0.4787, 0.3129], ["Ti", 0.3489, 0.0511, 0.8854], ["Ti", 0.0846, 0.933, 0.0201], ["O", 0.2202, 0.7689, 0.2137], ["O", 0.7404, 0.0547, 0.8934], ["O", 0.1414, 0.1586, 0.8107], ["O", 0.6589, 0.7911, 0.9789], ["O", 0.4776, 0.0197, 0.9665], ["O", 0.1572, 0.5453, 0.5742], ["O", 0.3428, 0.8866, 0.8226], ["O", 0.1796, 0.7844, 0.9813], ["Ti", 0.5758, 0.3623, 0.5871], ["Ti", 0.4392, 0.2737, 0.0176], ["O", 0.4542, 0.4543, 0.6535], ["O", 0.1754, 0.2458, 0.1328], ["O", 0.1726, 0.8841, 0.4603], ["O", 0.6343, 0.9833, 0.0988], ["O", 0.6942, 0.0483, 0.634], ["Ti", 0.3403, 0.5049, 0.3174], ["O", 0.0754, 0.3491, 0.9671], ["Ti", 0.4781, 0.0061, 0.1443], ["Sc", 0.9261, 0.3945, 0.8608], ["O", 0.8815, 0.1853, 0.619], ["Ti", 0.8386, 0.47, 0.1064], ["O", 0.6912, 0.4756, 0.5938], ["Ti", 0.58, 0.4253, 0.1908], ["O", 0.9653, 0.8754, 0.9397], ["O", 0.3239, 0.6466, 0.383], ["O", 0.7534, 0.3561, 0.8157], ["O", 0.4053, 0.8659, 0.3761], ["Ti", 0.1277, 0.0624, 0.4548], ["O", 0.0413, 0.9134, 0.1644], ["O", 0.5425, 0.047, 0.2818], ["Ti", 0.6303, 0.9482, 0.9375], ["O", 0.375, 0.6118, 0.174], ["O", 0.9894, 0.0491, 0.3995], ["O", 0.8279, 0.8924, 0.5105], ["O", 0.7113, 0.1057, 0.3822], ["Ti", 0.3148, 0.2392, 0.4831], ["O", 0.7659, 0.8619, 0.2723], ["O", 0.4877, 0.936, 0.5834], ["Sc", 0.1454, 0.7312, 0.5702], ["O", 0.2643, 0.2988, 0.6303], ["O", 0.1818, 0.2215, 0.4002], ["Ti", 0.4295, 0.5516, 0.8118], ["O", 0.4305, 0.0938, 0.7483], ["O", 0.7305, 0.7077, 0.6119], ["O", 0.1793, 0.5466, 0.0556], ["Ti", 0.9976, 0.4955, 0.5962], ["O", 0.3878, 0.148, 0.1338], ["O", 0.2116, 0.4355, 0.2559], ["Ti", 0.5659, 0.1995, 0.3575], ["O", 0.5939, 0.2519, 0.985], ["O", 0.6454, 0.3313, 0.4403]]}, "run_times": ["r²SCAN and HSE06 on the channel's crystal in our DFT code (8 atoms): 52 s on 16 vCPUs (AMD EPYC).", "melt and quench of the insulator on the channel with PET-MAD, 10 runs (245 atoms): 967 to 2,155 s each on 16 vCPUs (AMD EPYC).", "r²SCAN relaxation of the stack in our DFT code, 10 runs (245 atoms): 308 to 577 s each on 16 vCPUs (AMD EPYC, Intel Xeon).", "melt, quench and vibrations of the glass with PET-MAD, on its energy's gradient, 6 runs (116 atoms): 4,211 to 4,891 s each on 4 vCPUs (AMD EPYC).", "r²SCAN relaxation of the glass in our DFT code, 6 runs (116 atoms): 177 to 601 s each on 16 vCPUs (AMD EPYC, Intel Xeon).", "levels of the glass in our DFT code, once with HSE06 and twice with dielectric-dependent PBE0, 6 runs (116 atoms): 321 to 1,067 s each on 16 vCPUs (AMD EPYC, Intel Xeon)."]}